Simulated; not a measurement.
{"formula": "Ru2Ge3", "space_group": "P-4c2", "property": "relaxed structure and ground state", "method": {"name": "HSEsol", "program": "dft", "in_general": "The crystal is relaxed with density functional theory in a plane-wave PAW code, using HSEsol, a hybrid of PBEsol with a quarter of exact exchange at short range, with spin. DFT starts from a learned potential's guess (PET-MAD or PET-OMat) where that lies near the starting structure, and from the starting structure too where the guess goes far. A few collinear magnetic orders are tried wherever a moment survives, and the relaxation keeps the starting symmetry unless such an order lowers it. All this is at 0 K, for perfectly ordered crystals, without zero-point energy, spin–orbit coupling, a Hubbard U or long-range dispersion forces. Here r²SCAN relaxes each crystal first and searches its magnetic orders. HSEsol then relaxes it again on a coarser k-mesh, and its energy is corrected to the usual mesh by the change that r²SCAN shows between the two. In HSE06, where we tested it, that leaves an error of about 2 meV per atom in an insulator, and up to 20 in a metal. Where both functionals give a crystal no moments and a gap of over 0.15 eV, and r²SCAN shows that the coarser mesh displaces its structure, that is corrected in the same way.", "caveats": ["HSEsol keeps HSE06's screening length, which HSE06's authors chose partly by its agreement with 13 solids' measured band gaps, and this crystal may have been among them."]}, "values": {"volume_Å3_per_atom": 14.71, "density_g_per_cm3": 9.48, "formation_energy_eV_per_atom": -0.519, "band_gap_eV": 0.76, "least_direct_gap_eV": 0.76, "magnetic_order": "none"}, "structure": {"cell": {"a": 5.667, "c": 9.16}, "sites": [["Ru", "2a", 0, 0, 0.25], ["Ru", "2d", 0.5, 0.5, 0], ["Ru", "4i", 0, 0.5, 0.1236], ["Ge", "4e", 0.3267, 0.3267, 0.25], ["Ge", "8j", 0.1507, 0.282, 0.9147]], "relaxed_in": "HSEsol", "starting_structure": "a calculated one from the Materials Project", "before_relaxation": {"space_group": "P-4c2", "cell": {"a": 5.739, "c": 9.28}, "sites": [["Ru", "2a", 0, 0, 0.25], ["Ru", "2d", 0.5, 0.5, 0], ["Ru", "4i", 0, 0.5, 0.1235], ["Ge", "4e", 0.3267, 0.3267, 0.25], ["Ge", "8j", 0.1515, 0.2824, 0.9144]]}}, "notes_on_the_results": {"notes": ["Relaxed Ru₂Ge₃: space group P-4c2, 20 atoms in the primitive cell, 14.71 Å³ per atom, 9.48 g/cm³", "Neighbours: Ru1 has 6 Ge (4 at 2.36 and 2 at 2.62 Å) and 4 Ru at 3.06 Å. Ru2 has 8 Ge (4 at 2.46 and 4 at 2.68 Å) and 4 Ru at 3.05 Å. Ru3 has 8 Ge (6 at 2.39 to 2.57 and 2 at 3.06 Å) and 4 Ru (2 at 3.05 and 2 at 3.06 Å). Ge1 has 5 Ru (2 at 2.39, 1 at 2.62 and 2 at 2.68 Å) and 3 Ge (1 at 2.78 and 2 at 2.86 Å). Ge2 has 5 Ru (4 at 2.36 to 2.57 and 1 at 3.06 Å) and 4 Ge (1 at 2.86 and 3 at 3.00 Å).", "Formation energy: −0.519 eV per atom, from hcp Ru (space group P6_3/mmc) and Ge (space group Fd-3m).", "Magnetism: no moments. No lower state with moments came from a search in r²SCAN, or from a start with high spins in HSEsol.", "r²SCAN had relaxed the crystal to 15.26 Å³ per atom.", "Band gap (HSEsol): 0.76 eV, direct, at Γ. On this structure r²SCAN's gap is 0.43 eV, and direct."]}, "run_times": {"this_calculation": ["r²SCAN single point, 4 runs (20 atoms): from 8 s (32 k-points) to 53 s (128 k-points) on 4 vCPUs, summing to 1.7 min.", "r²SCAN relaxation (20 atoms, 75 k-points, 5 steps): 21 s on 4 vCPUs (Intel Xeon 6975P-C).", "HSEsol single point (20 atoms, 32 k-points): 3.0 min on 16 vCPUs (Intel Xeon).", "HSEsol single point, 2 runs (20 atoms, 32 k-points, spin-polarised): 2.6 to 4.5 min each on 32 vCPUs.", "HSEsol relaxation (20 atoms, 32 k-points, 6 steps): 9.9 min on 16 vCPUs (Intel Xeon).", "r²SCAN single point with band energies (20 atoms, 72 k-points, bands at 63 k-points): 33 s on 16 vCPUs (Intel Xeon).", "r²SCAN single point with band energies, 2 runs (20 atoms, 72 k-points): 16 s (bands at 5 k-points) and 17 s (bands at 13 k-points) on 4 vCPUs (AMD EPYC).", "HSEsol single point with band energies (20 atoms, 75 k-points, bands at 2 k-points): 6.2 min on 16 vCPUs (Intel Xeon).", "Together these used 9.2 vCPU-hours."]}}